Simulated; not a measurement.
{"formula": "BaAgAuGeSe4", "space_group": "C2", "property": "piezoelectric response", "method": {"name": "r²SCAN+rVV10, from the Berry phases and stresses of strained cells, the Born charges and the vibrations at Γ, at 0 K, with the response to a field in r²SCAN", "program": "dft", "known_error": "In our tests of r²SCAN on three crystals like wurtzite, d₃₃ was 2 to 20% from the measured one, and a soft crystal's coefficients, or those whose electrons' and atoms' parts largely cancel, can be much further off."}, "notes": ["The coefficients are the independent ones of one domain, in Voigt's notation, with x along a and y in the plane of a and b. e is for a held strain, and d for a free crystal. Both change sign in the inverted crystal.", "The values leave out spin–orbit coupling.", "The remaining notes are on the crystal's structure and ground state.", "r²SCAN+rVV10 puts Cu's and Ag's filled d levels too high, so such a compound's gap is typically 0.6 to 1.1 eV too narrow, and can close."], "caution": "Some of these results are doubtful; see the notes after them.", "structure": {"cell": {"a": 9.983, "b": 8.336, "c": 6.89, "beta": 131.18}, "sites": [["Ag", "2a", 0, 0, 0], ["Ba", "2b", 0, 0.6793, 0.5], ["Au", "2a", 0, 0.3456, 0], ["Ge", "2b", 0, 0.175, 0.5], ["Se", "4c", 0.1827, 0.3394, 0.8778], ["Se", "4c", 0.1869, 0.0111, 0.4899]], "relaxed_in": "r²SCAN+rVV10", "starting_structure": "a calculated one from the Open Quantum Materials Database"}, "values": {"largest_longitudinal_e_C_per_m2": 0.21, "largest_longitudinal_d_pC_per_N": 14.7, "largest_shear_d_pC_per_N": null, "size_of_hydrostatic_d_pC_per_N": 0.9, "largest_longitudinal_g_mV_m_per_N": 120, "largest_thickness_coupling_k2_percent": 0.9, "largest_shear_thickness_coupling_k2_percent": null, "largest_clamped_film_e31f_C_per_m2": 0.35, "largest_harvesting_figure_GPa": 1.1, "e_C_per_m2": {"e14": -0.14, "e16": -0.18, "e21": -0.04, "e22": 0.07, "e23": -0.06, "e25": -0.05, "e34": -0.06, "e36": -0.08}, "d_pC_per_N": null, "elastic_constants_GPa": {"C11": 75.2, "C12": 26.1, "C13": 32.3, "C22": 45.1, "C23": 25.2, "C33": 66.5, "C44": 11.5, "C55": 13.7, "C66": 11.2, "C15": -15.2, "C25": -0.4, "C35": -11.0, "C46": -4.1}}, "ground_state": {"method": "r²SCAN+rVV10", "program": "dft", "energy_above_hull_meV_per_atom": 9, "magnetic_order": "none"}, "notes_on_the_results": {"notes": ["Strain coefficients, for a free crystal, as calculated but too unsure to count: d₁₄ = −20.3, d₁₆ = −23.7, d₂₁ = −2.7, d₂₂ = 4.6, d₂₃ = −2.8, d₂₅ = −8.7, d₃₄ = −8.9 and d₃₆ = −10.7 pC/N.", "The longitudinal e is largest in size along (x, y, z) = (0.70, 0.55, 0.46), at −0.21 C/m². Of that, +0.03 comes from the electrons with the atoms held, and −0.24 from the atoms' shifts.", "A plate's most nearly longitudinal thickness vibration has a coupling k² of up to 0.9%, with the plate's normal along (x, y, z) = (0.63, 0.55, 0.55). Along it, the static permittivity with the cell held is 13.2, and the stiffness against stretching is 40 GPa. A shear thickness vibration's k² is too unsure to count as a result, since a small error in the forces would change it by more than a quarter.", "In a film that its substrate holds in the plane, the transverse coefficient e₃₁,f, which is the charge on its faces for a stretch in the plane, is up to 0.35 C/m² in size, with the film's normal along (x, y, z) = (0.81, 0.48, 0.34). With that normal, e₃₁,f is +0.35 C/m² for a stretch along (x, y, z) = (−0.33, 0.85, −0.40), against +0.10 for one across that. Of the +0.35, −0.13 comes from the electrons with the atoms held, and +0.48 from the atoms' shifts. The harvesting figure e₃₁,f²/ε is up to 1.1 GPa, with the normal along (x, y, z) = (0.80, 0.50, 0.33), where the film's relative permittivity is 13.4.", "The strain coefficients d are too unsure to count one by one, since together they would change by more than a quarter with C₁₁, C₂₂, … C₆₆ each 1 GPa stiffer and the vibrations stiffer by their likely error. Most of that change comes from the vibrations, the lowest of which is at 31 cm⁻¹. So stiffened, the largest shear coefficient would be 24.7 pC/N. The largest longitudinal d is less sensitive, and is 14.7 pC/N in size, with the field along (x, y, z) = (0.69, 0.55, 0.48). A plate's largest voltage coefficient g is less sensitive, and is 120 mV m/N in size, with the field along (x, y, z) = (0.67, 0.59, 0.45). The hydrostatic coefficient, which is the polarisation that an equal pressure on all sides gives, is less sensitive, and is 0.9 pC/N in size. For a field along the polar axis, in whichever sense gives the larger result, the least of the three principal strain coefficients is −4.6 pC/N.", "Those oversensitive figures came out as follows: the shear k² 5.9% and the largest shear coefficient 33.5 pC/N."]}, "run_times": {"this_property": ["r²SCAN+rVV10 finite-difference Γ-point phonons with their ground state (8 atoms, 180 k-points): 4.0 min on 16 vCPUs (Intel Xeon).", "r²SCAN DFPT permittivity and Born charges with their ground state (8 atoms, 180 k-points, further k-points of its own for the field's response): 2.4 min on 16 vCPUs (AMD EPYC).", "r²SCAN+rVV10 single point with Berry-phase polarisation, 9 runs (8 atoms, 7×7×7 k-mesh): 24 to 55 s each on 16 vCPUs (Intel Xeon), summing to 6.0 min.", "Together these used 3.3 vCPU-hours."]}}